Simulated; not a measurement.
{"material": "VIr on ZnO(000-1)", "family": "contacts to zinc oxide and gallium oxide", "design": {"semiconductor": "ZnO", "face": "(000-1)", "contact": "VIr"}, "name": "VIr on ZnO(000-1)", "semiconductor": "ZnO", "semiconductor_face": "(000-1)", "contact": "VIr", "contact_structure": "relaxed from COD 2310206", "contact_space_group": "Cmmm", "spin": "none, so any magnetic order is left out", "terminating_element": null, "segregated_element": null, "method": "Periodic cells of alternating semiconductor and contact, each with two interfaces and its own orientation of the contact, which takes the strain. The learned potential PET-MAD chose each cell's endings and arrangement. Our DFT code then relaxed all but the semiconductor's middle in r²SCAN (PAW, 480 eV). A barrier joins r²SCAN's Fermi level to the bulk's HSE06 band edges through the electrostatic potential in that middle, with spin–orbit coupling in the valence edge. It is the named face's, and the interface energy is the mean of that face's and the opposite one's. The interface energy is against the bulk semiconductor and the strained contact, whose strain energy is the learned potential's, at the chemical potentials given, which are in the middle of any range that is left free, and against the pure element for any added atoms. That with no reservoir has each cell at the potentials that favour it least, of those that the two crystals allow. A relaxation has settled once its forces are under 0.12 eV/Å and the next step promises under 0.03 eV, or once they are under 0.35 eV/Å and two steps have gained under 0.03 eV.", "check_against_measurements": {"summary": "This method failed its comparison with measurements on such contacts. Against published electron barriers of 28 contacts on ZnO and β-Ga₂O₃, it was 0.57 eV off (root mean square), and 0.28 eV too low on average. The difference between two contacts was 0.75 eV off, which is worse than the 0.25 eV of predicting none, as it makes barriers vary with the metal far more than measured ones do. Compounds and interface energies are unchecked. That comparison came before the search was made to favour stoichiometric faces, and a rerun of most of its cases was still worse than predicting none. The calculated gaps of ZnO and β-Ga₂O₃ are only 2.50 and 4.19 eV, against a measured 3.35 (as quoted in Allen's thesis, University of Canterbury, 2008) and 4.88 (as quoted by Mock et al., Physical Review B 96, 245205, 2017), so hole barriers are probably too low. So these values are this method's, and aren't known to be a real contact's.", "properties": {}}, "notes": ["on this polar face the barrier is rough, as the potential's slope in the semiconductor's middle is followed in a straight line to the face", "every interface is clean and at 0 K; the search lets the outer 3 to 4 Å of each crystal mix, which for a reactive metal can take up most or all of the contact, as that may be only 11 Å thick", "the search is short and can miss the lowest arrangement, and the barriers have no image lowering or band bending", "the k-mesh is shifted to leave out the zone's centre, so states at a band's very edge aren't sampled; a negative barrier means that the Fermi level lies in the band, and its size is rough", "VASP supplied the band edges' small steps from the k-mesh to the true extrema, and the spin–orbit shift", "in choosing the cells, any more or less O than a stoichiometric face has was priced at whichever end of the semiconductor's range of chemical potentials favours it least", "the search could add or remove outer atoms, so the element that meets the contact needn't be the one that usually ends this face"], "caution": "Some of these results are doubtful; see the notes after them.", "electron_barrier_eV": 0.18, "hole_barrier_eV": 2.32, "hse06_band_gap_eV": 2.5, "interface_energy_J_per_m2": -0.44, "interface_energy_with_no_reservoir_J_per_m2": 1.69, "values_are": "means over the cells", "cells_without_a_result": 0, "barrier_standard_error_eV": 0.16, "barrier_standard_error_is": "from the 0.27 eV by which such a contact's cells usually scatter", "chemical_potentials_against_the_elements_eV": {"Zn": -1.64, "O": -1.64, "V": -0.61, "Ir": -0.61}, "cells": [{"contact_face": "(010)", "contact_strains_percent": [-0.2, -1.3], "area_angstrom2": 63.6, "formula": "Ir32O64V41Zn55", "electron_barrier_eV": -0.09, "hole_barrier_eV": 2.59, "interface_energy_J_per_m2": -0.76, "rough_electron_barrier_at_the_opposite_face_eV": -0.26, "k_mesh": [6, 2, 1], "largest_force_eV_per_angstrom": 0.093, "relaxation_settled": true, "thickest_mixed_layer_angstrom": 0.0, "contact_atoms": 73, "contact_atoms_over_3.6_angstrom_from_the_semiconductors": 41, "structure_from_the_learned_potential": {"lattice_angstrom": [[4.858, 2.805, 0.0], [-8.097, 8.415, 0.0], [0.667, 1.305, 37.547]], "species": ["Ir", "Ir", "Ir", "Ir", "Ir", "Ir", "Ir", "Ir", "V", "V", "V", "V", "V", "V", "V", "V", "O", "O", "O", "O", "O", "O", "O", "O", "V", "Zn", "Zn", "Zn", "Zn", "Zn", "Zn", "O", "O", "O", "O", "O", "O", "O", "Zn", "Zn", "Zn", "Zn", "Zn", "Zn", "Zn", "Zn", "O", "O", "O", "O", "O", "O", "O", "Zn", "Zn", "Zn", "Zn", "Zn", "Zn", "Zn", "O", "O", "O", "O", "O", "O", "O", "Zn", "Zn", "Zn", "Zn", "Zn", "Zn", "Zn", "O", "O", "O", "O", "O", "O", "O", "Zn", "Zn", "Zn", "Zn", "Zn", "Zn", "Zn", "O", "O", "O", "O", "O", "O", "O", "Zn", "Zn", "Zn", "Zn", "Zn", "Zn", "Zn", "O", "O", "O", "O", "O", "O", "O", "Zn", "Zn", "Zn", "Zn", "Zn", "Zn", "Zn", "O", "O", "O", "O", "O", "O", "O", "Zn", "Zn", "Zn", "Zn", "Zn", "Zn", "O", "O", "O", "O", "O", "O", "O", "V", "V", "V", "V", "V", "V", "V", "V", "Ir", "Ir", "Ir", "Ir", "Ir", "Ir", "Ir", "Ir", "V", "V", "V", "V", "V", "V", "V", "V", "Ir", "Ir", "Ir", "Ir", "Ir", "Ir", "Ir", "Ir", "V", "V", "V", "V", "V", "V", "V", "V", "Ir", "Ir", "Ir", "Ir", "Ir", "Ir", "Ir", "Ir", "V", "V", "V", "V", "V", "V", "V", "V"], "cartesian_positions_angstrom": [[-3.586, 3.961, -13.242], [-6.433, 8.895, -13.242], [-1.182, 5.343, -13.236], [-4.036, 10.287, -13.236], [-2.635, 7.802, -12.986], [-4.987, 6.443, -12.98], [2.667, 4.327, -12.971], [0.245, 2.911, -12.97], [-0.625, 7.203, -11.485], [-2.149, 9.848, -11.484], [-3.044, 5.781, -11.28], [-4.591, 8.458, -11.277], [2.234, 2.291, -11.298], [0.704, 4.922, -11.297], [-1.742, 3.553, -11.298], [-0.216, 0.916, -11.298], [3.396, 3.076, -10.078], [-0.484, 4.176, -10.081], [1.003, 1.586, -10.082], [1.892, 5.644, -10.082], [-4.355, 5.218, -10.029], [-5.724, 7.599, -10.029], [-3.242, 9.032, -10.027], [-1.886, 6.674, -10.027], [-1.309, 8.568, -9.752], [-3.263, 3.71, -8.278], [1.576, 0.948, -8.258], [3.212, 3.765, -8.204], [0.0, 3.715, -8.192], [-3.387, 9.452, -8.069], [-1.616, 6.367, -8.055], [-1.641, 8.404, -7.631], [1.613, 2.826, -7.563], [-1.618, 2.801, -7.566], [0.038, 5.592, -7.518], [-8.099, 8.464, -7.519], [-4.931, 8.495, -7.434], [-3.222, 5.516, -7.434], [-4.757, 6.616, -7.637], [-4.887, 8.491, -5.419], [-3.195, 5.551, -5.419], [-1.645, 8.403, -5.509], [-1.608, 2.786, -5.573], [0.03, 5.586, -5.528], [-0.01, 0.043, -5.53], [1.606, 2.832, -5.57], [1.589, 0.977, -4.907], [-4.855, 6.553, -4.996], [-3.221, 9.375, -4.935], [-3.222, 3.698, -4.906], [-1.594, 6.552, -4.937], [3.223, 3.738, -4.927], [-0.015, 3.733, -4.928], [1.619, 0.935, -2.929], [-4.858, 6.545, -2.929], [-3.239, 9.35, -2.929], [-3.239, 3.74, -2.929], [-1.619, 6.545, -2.929], [3.239, 3.74, -2.929], [0.0, 3.74, -2.929], [-4.858, 8.415, -2.296], [-3.239, 5.61, -2.296], [-1.619, 8.415, -2.296], [-1.619, 2.805, -2.296], [0.0, 5.61, -2.296], [0.0, 0.0, -2.296], [1.619, 2.805, -2.296], [-4.858, 8.415, -0.316], [-3.239, 5.61, -0.316], [-1.619, 8.415, -0.316], [-1.619, 2.805, -0.316], [0.0, 5.61, -0.316], [0.0, 0.0, -0.316], [1.619, 2.805, -0.316], [1.619, 0.935, 0.316], [-4.858, 6.545, 0.316], [-3.239, 9.35, 0.316], [-3.239, 3.74, 0.316], [-1.619, 6.545, 0.316], [3.239, 3.74, 0.316], [0.0, 3.74, 0.316], [1.619, 0.935, 2.296], [-4.858, 6.545, 2.296], [-3.239, 9.35, 2.296], [-3.239, 3.74, 2.296], [-1.619, 6.545, 2.296], [3.239, 3.74, 2.296], [0.0, 3.74, 2.296], [-4.858, 8.415, 2.929], [-3.239, 5.61, 2.929], [-1.619, 8.415, 2.929], [-1.619, 2.805, 2.929], [0.0, 5.61, 2.929], [0.0, 0.0, 2.929], [1.619, 2.805, 2.929], [-4.873, 8.424, 4.897], [-3.221, 5.594, 4.896], [-1.636, 8.409, 4.887], [-1.611, 2.799, 4.892], [0.003, 5.597, 4.912], [0.003, 0.01, 4.891], [1.607, 2.793, 4.904], [1.612, 0.928, 5.6], [-4.862, 6.543, 5.502], [-3.25, 9.362, 5.547], [-3.221, 3.73, 5.529], [-1.621, 6.557, 5.528], [3.234, 3.726, 5.552], [-0.0, 3.719, 5.552], [-4.841, 6.486, 7.427], [-3.263, 9.392, 7.487], [3.219, 3.748, 7.491], [-1.529, 6.529, 7.501], [-3.236, 3.644, 7.5], [-0.042, 3.786, 7.538], [1.576, 0.928, 7.566], [0.021, 5.609, 8.091], [-3.201, 5.602, 8.069], [-4.854, 8.376, 8.122], [-1.641, 8.441, 8.146], [1.593, 2.796, 8.2], [-1.593, 2.783, 8.24], [4.806, 2.807, 8.265], [-3.058, 5.258, 9.907], [-4.786, 8.033, 9.975], [1.721, 3.348, 10.024], [-1.696, 8.662, 10.025], [-1.564, 2.426, 10.197], [-0.2, 0.306, 10.211], [-6.576, 7.826, 10.679], [-4.727, 5.944, 10.758], [-3.105, 3.547, 10.801], [-0.06, 3.561, 11.029], [-3.29, 8.401, 11.115], [-1.701, 6.079, 11.139], [2.268, 1.793, 11.447], [-0.826, 4.793, 12.263], [-6.449, 8.488, 12.43], [3.027, 3.419, 12.427], [0.521, 2.235, 12.451], [-2.491, 7.155, 12.433], [-4.053, 9.682, 12.484], [1.336, 6.256, 12.506], [-4.753, 5.69, 12.545], [-1.498, 2.837, 13.991], [-1.944, 9.135, 14.019], [0.939, 4.215, 14.031], [-4.416, 7.73, 14.054], [-0.531, 6.662, 14.293], [-2.915, 5.286, 14.29], [-0.105, 0.359, 14.321], [2.319, 1.774, 14.458], [-3.727, 9.459, 15.933], [1.529, 5.976, 15.898], [-6.182, 8.041, 15.949], [-0.897, 4.548, 15.903], [2.726, 3.914, 15.914], [-4.967, 5.962, 15.911], [0.269, 2.486, 15.922], [-2.548, 7.395, 15.914], [2.323, 1.771, 17.398], [-0.507, 6.668, 17.394], [-0.11, 0.366, 17.4], [-2.931, 5.273, 17.396], [0.912, 4.227, 17.823], [-1.926, 9.122, 17.843], [-1.519, 2.825, 17.832], [-4.354, 7.721, 17.834], [2.952, 3.485, 19.318], [-4.738, 5.581, 19.315], [0.522, 2.087, 19.315], [-2.311, 6.984, 19.322], [1.294, 6.357, 19.316], [-6.405, 8.467, 19.315], [-1.135, 4.958, 19.319], [-3.975, 9.864, 19.32], [0.91, 4.222, 20.803], [-1.922, 9.13, 20.804], [-1.52, 2.819, 20.804], [-4.36, 7.723, 20.804], [-0.504, 6.674, 21.239], [-0.102, 0.369, 21.237], [-2.937, 5.269, 21.24], [2.322, 1.77, 21.239], [1.518, 5.965, 22.731], [-6.176, 8.071, 22.735], [-0.899, 4.549, 22.717], [-3.746, 9.475, 22.694], [-4.97, 5.98, 22.736], [0.293, 2.474, 22.733], [-2.539, 7.382, 22.694], [2.717, 3.894, 22.718]]}, "structure_relaxed_in_r2scan": {"lattice_angstrom": [[4.858, 2.805, 0.0], [-8.097, 8.415, 0.0], [0.666, 1.323, 37.441]], "species": ["Ir", "Ir", "Ir", "Ir", "Ir", "Ir", "Ir", "Ir", "V", "V", "V", "V", "V", "V", "V", "V", "O", "O", "O", "O", "O", "O", "O", "O", "V", "Zn", "Zn", "Zn", "Zn", "Zn", "Zn", "O", "O", "O", "O", "O", "O", "O", "Zn", "Zn", "Zn", "Zn", "Zn", "Zn", "Zn", "Zn", "O", "O", "O", "O", "O", "O", "O", "Zn", "Zn", "Zn", "Zn", "Zn", "Zn", "Zn", "O", "O", "O", "O", "O", "O", "O", "Zn", "Zn", "Zn", "Zn", "Zn", "Zn", "Zn", "O", "O", "O", "O", "O", "O", "O", "Zn", "Zn", "Zn", "Zn", "Zn", "Zn", "Zn", "O", "O", "O", "O", "O", "O", "O", "Zn", "Zn", "Zn", "Zn", "Zn", "Zn", "Zn", "O", "O", "O", "O", "O", "O", "O", "Zn", "Zn", "Zn", "Zn", "Zn", "Zn", "Zn", "O", "O", "O", "O", "O", "O", "O", "Zn", "Zn", "Zn", "Zn", "Zn", "Zn", "O", "O", "O", "O", "O", "O", "O", "V", "V", "V", "V", "V", "V", "V", "V", "Ir", "Ir", "Ir", "Ir", "Ir", "Ir", "Ir", "Ir", "V", "V", "V", "V", "V", "V", "V", "V", "Ir", "Ir", "Ir", "Ir", "Ir", "Ir", "Ir", "Ir", "V", "V", "V", "V", "V", "V", "V", "V", "Ir", "Ir", "Ir", "Ir", "Ir", "Ir", "Ir", "Ir", "V", "V", "V", "V", "V", "V", "V", "V"], "cartesian_positions_angstrom": [[-3.601, 3.922, -13.236], [-6.458, 8.876, -13.234], [-1.181, 5.301, -13.226], [-4.054, 10.284, -13.225], [-2.602, 7.802, -12.798], [-5.049, 6.386, -12.829], [2.653, 4.305, -12.908], [0.237, 2.88, -12.908], [-0.51, 6.972, -11.445], [-2.269, 10.027, -11.444], [-3.064, 5.701, -11.241], [-4.65, 8.45, -11.241], [2.221, 2.253, -11.312], [0.718, 4.851, -11.231], [-1.763, 3.53, -11.312], [-0.253, 0.933, -11.229], [3.348, 3.09, -10.048], [-0.474, 4.093, -10.053], [0.998, 1.593, -10.041], [1.915, 5.604, -10.041], [-4.383, 5.11, -9.96], [-5.803, 7.591, -9.958], [-3.33, 9.075, -9.983], [-1.872, 6.534, -9.983], [-1.448, 8.466, -10.032], [-3.273, 3.741, -8.288], [1.602, 0.928, -8.255], [3.196, 3.77, -8.184], [-0.005, 3.697, -8.166], [-3.334, 9.464, -8.039], [-1.582, 6.401, -8.02], [-1.602, 8.421, -7.705], [1.612, 2.807, -7.53], [-1.638, 2.81, -7.534], [0.057, 5.579, -7.491], [-8.1, 8.486, -7.49], [-4.894, 8.47, -7.448], [-3.234, 5.563, -7.452], [-4.753, 6.625, -7.972], [-4.872, 8.45, -5.468], [-3.223, 5.583, -5.472], [-1.615, 8.418, -5.582], [-1.616, 2.799, -5.566], [0.034, 5.594, -5.519], [-0.001, 0.04, -5.52], [1.615, 2.819, -5.562], [1.614, 0.961, -4.89], [-4.865, 6.546, -4.934], [-3.209, 9.359, -4.933], [-3.223, 3.728, -4.89], [-1.601, 6.567, -4.935], [3.228, 3.744, -4.905], [-0.007, 3.733, -4.906], [1.619, 0.935, -2.929], [-4.858, 6.545, -2.929], [-3.239, 9.35, -2.929], [-3.239, 3.74, -2.929], [-1.619, 6.545, -2.929], [3.239, 3.74, -2.929], [0.0, 3.74, -2.929], [-4.858, 8.415, -2.296], [-3.239, 5.61, -2.296], [-1.619, 8.415, -2.296], [-1.619, 2.805, -2.296], [0.0, 5.61, -2.296], [0.0, 0.0, -2.296], [1.619, 2.805, -2.296], [-4.858, 8.415, -0.316], [-3.239, 5.61, -0.316], [-1.619, 8.415, -0.316], [-1.619, 2.805, -0.316], [0.0, 5.61, -0.316], [0.0, 0.0, -0.316], [1.619, 2.805, -0.316], [1.619, 0.935, 0.316], [-4.858, 6.545, 0.316], [-3.239, 9.35, 0.316], [-3.239, 3.74, 0.316], [-1.619, 6.545, 0.316], [3.239, 3.74, 0.316], [0.0, 3.74, 0.316], [1.619, 0.935, 2.296], [-4.858, 6.545, 2.296], [-3.239, 9.35, 2.296], [-3.239, 3.74, 2.296], [-1.619, 6.545, 2.296], [3.239, 3.74, 2.296], [0.0, 3.74, 2.296], [-4.858, 8.415, 2.929], [-3.239, 5.61, 2.929], [-1.619, 8.415, 2.929], [-1.619, 2.805, 2.929], [0.0, 5.61, 2.929], [0.0, 0.0, 2.929], [1.619, 2.805, 2.929], [-4.867, 8.429, 4.907], [-3.217, 5.597, 4.899], [-1.631, 8.419, 4.89], [-1.61, 2.803, 4.9], [0.01, 5.602, 4.921], [0.005, 0.018, 4.896], [1.611, 2.796, 4.912], [1.613, 0.93, 5.598], [-4.855, 6.544, 5.499], [-3.244, 9.37, 5.544], [-3.218, 3.736, 5.528], [-1.618, 6.565, 5.511], [3.237, 3.73, 5.55], [0.003, 3.722, 5.544], [-4.827, 6.493, 7.436], [-3.246, 9.408, 7.496], [3.219, 3.75, 7.503], [-1.524, 6.552, 7.491], [-3.228, 3.666, 7.519], [-0.036, 3.787, 7.546], [1.576, 0.929, 7.579], [0.022, 5.619, 8.064], [-3.184, 5.616, 8.069], [-4.84, 8.386, 8.091], [-1.63, 8.451, 8.142], [1.598, 2.798, 8.194], [-1.595, 2.788, 8.219], [4.805, 2.817, 8.284], [-2.972, 5.382, 9.928], [-4.774, 8.071, 9.96], [1.727, 3.35, 10.042], [-1.668, 8.673, 10.043], [-1.587, 2.42, 10.197], [-0.178, 0.297, 10.252], [-6.541, 7.837, 10.636], [-4.69, 5.968, 10.732], [-2.905, 3.719, 10.882], [-0.046, 3.481, 10.977], [-3.293, 8.444, 11.071], [-1.612, 6.196, 11.145], [2.308, 1.817, 11.409], [-0.854, 4.762, 12.235], [-6.487, 8.45, 12.424], [3.036, 3.432, 12.44], [0.494, 2.209, 12.476], [-2.476, 7.183, 12.464], [-4.058, 9.694, 12.509], [1.326, 6.195, 12.504], [-4.783, 5.734, 12.517], [-1.51, 2.829, 13.948], [-1.977, 9.135, 13.973], [0.924, 4.204, 13.986], [-4.443, 7.723, 14.024], [-0.543, 6.652, 14.235], [-2.926, 5.28, 14.206], [-0.129, 0.353, 14.342], [2.295, 1.756, 14.414], [-3.742, 9.43, 15.924], [1.526, 5.94, 15.879], [-6.177, 8.015, 15.926], [-0.905, 4.522, 15.875], [2.695, 3.907, 15.902], [-5.001, 5.973, 15.896], [0.26, 2.499, 15.911], [-2.575, 7.402, 15.895], [2.306, 1.756, 17.378], [-0.526, 6.658, 17.336], [-0.124, 0.356, 17.37], [-2.953, 5.262, 17.331], [0.891, 4.221, 17.794], [-1.945, 9.107, 17.818], [-1.54, 2.819, 17.798], [-4.373, 7.707, 17.814], [2.946, 3.459, 19.279], [-4.754, 5.57, 19.285], [0.518, 2.057, 19.284], [-2.325, 6.968, 19.285], [1.266, 6.371, 19.277], [-6.422, 8.459, 19.293], [-1.162, 4.968, 19.273], [-3.996, 9.862, 19.293], [0.891, 4.215, 20.725], [-1.945, 9.115, 20.777], [-1.539, 2.813, 20.728], [-4.372, 7.714, 20.777], [-0.532, 6.672, 21.197], [-0.119, 0.346, 21.205], [-2.959, 5.272, 21.195], [2.314, 1.75, 21.205], [1.515, 5.937, 22.644], [-6.178, 8.033, 22.68], [-0.9, 4.511, 22.636], [-3.741, 9.436, 22.716], [-5.002, 5.993, 22.679], [0.267, 2.488, 22.645], [-2.57, 7.403, 22.714], [2.683, 3.915, 22.637]]}}, {"contact_face": "(100)", "contact_strains_percent": [-0.2, -3.7], "area_angstrom2": 36.3, "formula": "Ir16O40V19Zn36", "electron_barrier_eV": 0.33, "hole_barrier_eV": 2.17, "interface_energy_J_per_m2": -0.41, "rough_electron_barrier_at_the_opposite_face_eV": -0.13, "k_mesh": [6, 4, 1], "largest_force_eV_per_angstrom": 0.094, "relaxation_settled": true, "thickest_mixed_layer_angstrom": 0.0, "contact_atoms": 35, "contact_atoms_over_3.6_angstrom_from_the_semiconductors": 19, "structure_from_the_learned_potential": {"lattice_angstrom": [[4.858, 2.805, 0.0], [-3.239, 5.61, 0.0], [-2.694, -0.619, 38.241]], "species": ["V", "V", "Ir", "Ir", "Ir", "Ir", "V", "V", "V", "V", "O", "O", "O", "O", "Zn", "Zn", "Zn", "Zn", "O", "O", "O", "O", "Zn", "Zn", "Zn", "Zn", "O", "O", "O", "O", "Zn", "Zn", "Zn", "Zn", "O", "O", "O", "O", "Zn", "Zn", "Zn", "Zn", "O", "O", "O", "O", "Zn", "Zn", "Zn", "Zn", "O", "O", "O", "O", "Zn", "Zn", "Zn", "Zn", "O", "O", "O", "O", "Zn", "Zn", "Zn", "Zn", "O", "O", "O", "O", "Zn", "Zn", "Zn", "Zn", "O", "O", "O", "O", "Zn", "Zn", "Zn", "O", "O", "O", "O", "Zn", "V", "V", "V", "Ir", "Ir", "Ir", "Ir", "V", "V", "V", "V", "Ir", "Ir", "Ir", "Ir", "V", "V", "V", "V", "Ir", "Ir", "Ir", "Ir", "V", "V"], "cartesian_positions_angstrom": [[0.186, 2.94, -16.483], [2.616, 4.344, -16.484], [2.343, 2.008, -15.438], [-0.096, 0.623, -15.433], [-1.966, 3.858, -15.377], [0.476, 5.239, -15.367], [2.649, 4.239, -13.94], [0.225, 2.847, -13.94], [0.959, 7.216, -13.662], [-1.47, 5.818, -13.663], [-1.073, 2.28, -12.726], [1.453, 3.517, -12.708], [-0.224, 6.479, -12.459], [-2.684, 5.13, -12.465], [1.597, 2.869, -10.785], [-1.576, 2.761, -10.797], [-0.032, 5.687, -10.613], [-3.202, 5.568, -10.582], [-0.037, 3.799, -10.154], [3.257, 3.701, -10.138], [1.684, 6.465, -10.086], [1.577, 1.042, -10.061], [-0.011, 3.755, -8.143], [3.238, 3.735, -8.131], [1.644, 6.519, -8.088], [1.607, 0.978, -8.072], [1.618, 8.404, -7.526], [-0.01, 5.623, -7.525], [-1.593, 2.791, -7.51], [1.608, 2.848, -7.507], [-1.612, 2.802, -5.517], [-0.003, 5.614, -5.525], [-0.001, -0.002, -5.525], [1.616, 2.818, -5.514], [1.622, 6.543, -4.921], [1.616, 0.942, -4.922], [3.243, 3.739, -4.914], [-0.003, 3.75, -4.912], [1.619, 6.545, -2.929], [1.619, 0.935, -2.929], [3.239, 3.74, -2.929], [0.0, 3.74, -2.929], [-1.619, 2.805, -2.296], [0.0, 5.61, -2.296], [0.0, 0.0, -2.296], [1.619, 2.805, -2.296], [-1.619, 2.805, -0.316], [0.0, 5.61, -0.316], [0.0, 0.0, -0.316], [1.619, 2.805, -0.316], [1.619, 6.545, 0.316], [1.619, 0.935, 0.316], [3.239, 3.74, 0.316], [0.0, 3.74, 0.316], [1.619, 6.545, 2.296], [1.619, 0.935, 2.296], [3.239, 3.74, 2.296], [0.0, 3.74, 2.296], [-1.619, 2.805, 2.929], [0.0, 5.61, 2.929], [0.0, 0.0, 2.929], [1.619, 2.805, 2.929], [-1.613, 2.805, 4.912], [0.005, 5.597, 4.898], [-0.01, -0.009, 4.896], [1.614, 2.81, 4.899], [1.612, 6.544, 5.53], [1.617, 0.93, 5.529], [3.237, 3.729, 5.53], [0.008, 3.742, 5.563], [-1.614, 6.538, 7.468], [3.232, 3.798, 7.5], [1.672, 6.499, 7.5], [-0.051, 3.703, 7.551], [3.23, 5.598, 8.115], [1.617, 8.408, 8.128], [1.632, 2.785, 8.169], [-0.004, 5.62, 8.172], [1.618, 8.409, 10.01], [1.711, 2.8, 10.064], [0.059, 5.66, 10.068], [0.207, 3.84, 10.816], [-1.662, 6.503, 10.836], [1.369, 6.705, 11.093], [3.258, 3.432, 11.097], [2.446, 5.096, 12.234], [0.621, 7.803, 12.499], [-0.024, 3.691, 12.545], [-1.582, 6.532, 12.702], [-1.966, 4.212, 14.021], [0.458, 5.585, 14.048], [-0.539, 1.743, 14.033], [1.857, 3.153, 14.056], [0.764, 7.882, 15.149], [-1.672, 6.475, 15.23], [2.386, 5.085, 15.791], [-0.066, 3.67, 15.79], [-0.344, 1.366, 16.985], [2.096, 2.781, 16.981], [-2.201, 4.579, 16.988], [0.245, 5.985, 16.985], [2.379, 5.077, 18.173], [-0.052, 3.674, 18.171], [0.751, 7.89, 18.736], [-1.675, 6.49, 18.732], [-1.958, 4.176, 19.921], [0.472, 5.577, 19.918], [-0.58, 1.785, 19.941], [1.85, 3.187, 19.94], [0.758, 7.878, 21.096], [-1.67, 6.476, 21.092]]}, "structure_relaxed_in_r2scan": {"lattice_angstrom": [[4.858, 2.805, 0.0], [-3.239, 5.61, 0.0], [-2.648, -0.631, 38.225]], "species": ["V", "V", "Ir", "Ir", "Ir", "Ir", "V", "V", "V", "V", "O", "O", "O", "O", "Zn", "Zn", "Zn", "Zn", "O", "O", "O", "O", "Zn", "Zn", "Zn", "Zn", "O", "O", "O", "O", "Zn", "Zn", "Zn", "Zn", "O", "O", "O", "O", "Zn", "Zn", "Zn", "Zn", "O", "O", "O", "O", "Zn", "Zn", "Zn", "Zn", "O", "O", "O", "O", "Zn", "Zn", "Zn", "Zn", "O", "O", "O", "O", "Zn", "Zn", "Zn", "Zn", "O", "O", "O", "O", "Zn", "Zn", "Zn", "Zn", "O", "O", "O", "O", "Zn", "Zn", "Zn", "O", "O", "O", "O", "Zn", "V", "V", "V", "Ir", "Ir", "Ir", "Ir", "V", "V", "V", "V", "Ir", "Ir", "Ir", "Ir", "V", "V", "V", "V", "Ir", "Ir", "Ir", "Ir", "V", "V"], "cartesian_positions_angstrom": [[0.172, 2.904, -16.455], [2.601, 4.308, -16.461], [2.322, 1.98, -15.365], [-0.116, 0.593, -15.341], [-1.98, 3.823, -15.362], [0.456, 5.208, -15.338], [2.58, 4.287, -13.974], [0.147, 2.891, -13.972], [1.001, 7.116, -13.686], [-1.434, 5.724, -13.685], [-1.124, 2.283, -12.721], [1.418, 3.493, -12.721], [-0.208, 6.407, -12.468], [-2.653, 5.032, -12.468], [1.602, 2.855, -10.84], [-1.584, 2.766, -10.842], [-0.017, 5.664, -10.638], [-3.201, 5.568, -10.638], [-0.031, 3.779, -10.153], [3.256, 3.694, -10.151], [1.684, 6.468, -10.084], [1.585, 1.03, -10.082], [-0.011, 3.744, -8.166], [3.236, 3.73, -8.165], [1.645, 6.516, -8.107], [1.606, 0.972, -8.107], [1.617, 8.402, -7.523], [-0.013, 5.615, -7.523], [-1.595, 2.781, -7.504], [1.61, 2.839, -7.505], [-1.611, 2.798, -5.527], [-0.003, 5.612, -5.537], [-0.0, -0.003, -5.537], [1.618, 2.816, -5.527], [1.622, 6.541, -4.914], [1.617, 0.94, -4.913], [3.244, 3.736, -4.904], [-0.001, 3.747, -4.904], [1.619, 6.545, -2.929], [1.619, 0.935, -2.929], [3.239, 3.74, -2.929], [0.0, 3.74, -2.929], [-1.619, 2.805, -2.296], [0.0, 5.61, -2.296], [0.0, 0.0, -2.296], [1.619, 2.805, -2.296], [-1.619, 2.805, -0.316], [0.0, 5.61, -0.316], [0.0, 0.0, -0.316], [1.619, 2.805, -0.316], [1.619, 6.545, 0.316], [1.619, 0.935, 0.316], [3.239, 3.74, 0.316], [0.0, 3.74, 0.316], [1.619, 6.545, 2.296], [1.619, 0.935, 2.296], [3.239, 3.74, 2.296], [0.0, 3.74, 2.296], [-1.619, 2.805, 2.929], [0.0, 5.61, 2.929], [0.0, 0.0, 2.929], [1.619, 2.805, 2.929], [-1.612, 2.812, 4.925], [0.005, 5.602, 4.905], [-0.006, -0.003, 4.903], [1.614, 2.812, 4.905], [1.611, 6.55, 5.523], [1.62, 0.935, 5.527], [3.237, 3.732, 5.517], [0.012, 3.747, 5.556], [-1.611, 6.548, 7.479], [3.226, 3.797, 7.5], [1.661, 6.512, 7.509], [-0.045, 3.714, 7.561], [3.228, 5.605, 8.077], [1.615, 8.419, 8.114], [1.631, 2.793, 8.17], [-0.004, 5.624, 8.173], [1.595, 8.444, 10.005], [1.703, 2.821, 10.081], [0.052, 5.659, 10.086], [0.172, 3.831, 10.798], [-1.672, 6.513, 10.809], [1.335, 6.751, 11.051], [3.252, 3.444, 11.07], [2.454, 5.086, 12.299], [0.624, 7.813, 12.474], [-0.034, 3.689, 12.533], [-1.612, 6.519, 12.658], [-1.97, 4.215, 14.053], [0.447, 5.587, 14.06], [-0.53, 1.736, 14.069], [1.855, 3.141, 14.075], [0.773, 7.889, 15.215], [-1.665, 6.475, 15.245], [2.378, 5.075, 15.799], [-0.054, 3.675, 15.832], [-0.339, 1.363, 16.999], [2.099, 2.774, 17.002], [-2.197, 4.576, 16.999], [0.246, 5.983, 17.0], [2.381, 5.076, 18.205], [-0.046, 3.676, 18.207], [0.763, 7.883, 18.737], [-1.666, 6.479, 18.742], [-1.952, 4.17, 19.969], [0.474, 5.576, 19.962], [-0.57, 1.775, 19.964], [1.857, 3.18, 19.97], [0.76, 7.88, 21.082], [-1.668, 6.478, 21.08]]}}, {"contact_face": "(110)", "contact_strains_percent": [-0.2, -2.3], "area_angstrom2": 72.7, "formula": "Ir36O73V42Zn64", "electron_barrier_eV": 0.29, "hole_barrier_eV": 2.21, "interface_energy_J_per_m2": -0.16, "rough_electron_barrier_at_the_opposite_face_eV": -0.35, "k_mesh": [6, 2, 1], "largest_force_eV_per_angstrom": 0.109, "relaxation_settled": true, "thickest_mixed_layer_angstrom": 0.0, "contact_atoms": 78, "contact_atoms_over_3.6_angstrom_from_the_semiconductors": 48, "structure_from_the_learned_potential": {"lattice_angstrom": [[4.858, 2.805, 0.0], [-6.478, 11.219, 0.0], [-1.418, 5.682, 36.912]], "species": ["Ir", "Ir", "Ir", "Ir", "Ir", "Ir", "V", "V", "V", "V", "V", "V", "V", "V", "V", "V", "V", "O", "O", "V", "O", "O", "O", "O", "O", "O", "O", "Zn", "Zn", "Zn", "Zn", "O", "O", "O", "Zn", "O", "Zn", "Zn", "Zn", "O", "O", "O", "O", "Zn", "Zn", "Zn", "Zn", "Zn", "Zn", "Zn", "Zn", "O", "O", "O", "O", "O", "O", "O", "O", "Zn", "Zn", "Zn", "Zn", "Zn", "Zn", "Zn", "Zn", "O", "O", "O", "O", "O", "O", "O", "O", "Zn", "Zn", "Zn", "Zn", "Zn", "Zn", "Zn", "Zn", "O", "O", "O", "O", "O", "O", "O", "O", "Zn", "Zn", "Zn", "Zn", "Zn", "Zn", "Zn", "Zn", "O", "O", "O", "O", "O", "O", "O", "O", "Zn", "Zn", "Zn", "Zn", "Zn", "Zn", "Zn", "Zn", "O", "O", "O", "O", "O", "O", "O", "O", "Zn", "Zn", "Zn", "Zn", "Zn", "Zn", "Zn", "Zn", "O", "O", "O", "O", "O", "O", "O", "O", "Zn", "Zn", "Zn", "O", "Zn", "Zn", "Zn", "Zn", "Zn", "O", "O", "O", "O", "O", "O", "O", "V", "V", "V", "V", "V", "V", "Ir", "Ir", "Ir", "Ir", "Ir", "Ir", "Ir", "Ir", "Ir", "Ir", "Ir", "Ir", "V", "V", "V", "V", "V", "V", "V", "V", "V", "V", "V", "V", "Ir", "Ir", "Ir", "Ir", "Ir", "Ir", "Ir", "Ir", "Ir", "Ir", "Ir", "Ir", "V", "V", "V", "V", "V", "V", "V", "V", "V", "V", "V", "V", "Ir", "Ir", "Ir", "Ir", "Ir", "Ir"], "cartesian_positions_angstrom": [[0.348, 2.415, -13.18], [2.856, 3.776, -13.184], [-1.707, 6.226, -13.135], [0.62, 7.599, -13.142], [-1.513, 11.328, -13.185], [-3.94, 9.926, -13.169], [-6.239, 11.065, -12.846], [-1.911, 3.7, -12.808], [-4.042, 7.334, -12.776], [0.641, 4.991, -12.672], [-1.655, 8.814, -12.417], [-3.801, 12.482, -12.641], [-3.09, 5.687, -10.952], [3.06, 5.085, -11.014], [-0.155, 6.311, -10.935], [1.275, 2.872, -10.978], [-4.946, 8.856, -10.941], [-4.019, 7.286, -10.799], [-1.813, 9.122, -10.776], [-2.953, 10.983, -10.939], [-4.098, 12.627, -10.705], [1.148, 4.833, -10.692], [-0.286, 2.632, -9.937], [-1.599, 5.899, -9.884], [-1.617, 11.732, -9.933], [0.835, 7.398, -9.784], [-4.129, 10.067, -9.808], [-1.611, 6.52, -8.004], [-1.576, 12.18, -8.026], [-3.242, 9.386, -8.141], [1.553, 6.602, -8.068], [1.644, 2.801, -7.635], [-1.646, 8.42, -7.567], [3.153, 5.64, -7.527], [-4.788, 12.134, -8.144], [-1.594, 14.083, -7.608], [3.252, 3.791, -8.127], [0.006, 9.326, -7.954], [-0.052, 3.694, -8.204], [0.009, 5.524, -7.512], [-3.242, 5.646, -7.39], [-4.824, 8.39, -7.494], [-3.208, 11.255, -7.465], [0.01, 11.231, -5.488], [-3.236, 11.238, -5.481], [1.622, 8.415, -5.415], [-1.632, 8.415, -5.512], [3.226, 5.613, -5.516], [0.009, 5.573, -5.51], [0.004, 0.025, -5.54], [1.619, 2.806, -5.576], [-1.607, 12.187, -4.937], [1.612, 0.955, -4.942], [-0.021, 9.358, -4.924], [-3.23, 9.362, -4.923], [1.61, 6.531, -4.915], [-1.593, 6.552, -4.928], [3.23, 3.734, -4.96], [0.004, 3.708, -4.937], [-1.619, 12.154, -2.929], [1.619, 0.935, -2.929], [0.0, 9.35, -2.929], [-3.239, 9.35, -2.929], [1.619, 6.545, -2.929], [-1.619, 6.545, -2.929], [3.239, 3.74, -2.929], [0.0, 3.74, -2.929], [0.0, 11.219, -2.296], [-3.239, 11.219, -2.296], [1.619, 8.415, -2.296], [-1.619, 8.415, -2.296], [3.239, 5.61, -2.296], [0.0, 5.61, -2.296], [0.0, 0.0, -2.296], [1.619, 2.805, -2.296], [0.0, 11.219, -0.316], [-3.239, 11.219, -0.316], [1.619, 8.415, -0.316], [-1.619, 8.415, -0.316], [3.239, 5.61, -0.316], [0.0, 5.61, -0.316], [0.0, 0.0, -0.316], [1.619, 2.805, -0.316], [-1.619, 12.154, 0.316], [1.619, 0.935, 0.316], [0.0, 9.35, 0.316], [-3.239, 9.35, 0.316], [1.619, 6.545, 0.316], [-1.619, 6.545, 0.316], [3.239, 3.74, 0.316], [0.0, 3.74, 0.316], [-1.619, 12.154, 2.296], [1.619, 0.935, 2.296], [0.0, 9.35, 2.296], [-3.239, 9.35, 2.296], [1.619, 6.545, 2.296], [-1.619, 6.545, 2.296], [3.239, 3.74, 2.296], [0.0, 3.74, 2.296], [0.0, 11.219, 2.929], [-3.239, 11.219, 2.929], [1.619, 8.415, 2.929], [-1.619, 8.415, 2.929], [3.239, 5.61, 2.929], [0.0, 5.61, 2.929], [0.0, 0.0, 2.929], [1.619, 2.805, 2.929], [-0.009, 11.215, 4.885], [-3.238, 11.221, 4.913], [1.615, 8.416, 4.886], [-1.617, 8.411, 4.914], [3.243, 5.609, 4.92], [-0.008, 5.607, 4.878], [0.003, -0.008, 4.889], [1.616, 2.792, 4.878], [-1.61, 12.159, 5.565], [1.607, 0.937, 5.558], [0.012, 9.356, 5.557], [-3.253, 9.341, 5.534], [1.6, 6.547, 5.53], [-1.622, 6.527, 5.551], [3.232, 3.718, 5.532], [0.023, 3.749, 5.544], [1.538, 6.549, 7.478], [3.202, 3.663, 7.479], [0.092, 3.784, 7.495], [-1.622, 6.478, 7.506], [0.053, 9.378, 7.516], [1.574, 0.955, 7.516], [-1.576, 12.177, 7.527], [-3.303, 9.311, 7.494], [-1.603, 2.812, 7.872], [-1.603, 8.398, 7.986], [-3.242, 11.229, 8.024], [4.829, 2.831, 8.234], [-3.231, 5.568, 8.238], [-0.034, 11.198, 8.302], [1.613, 2.78, 8.302], [-0.019, 5.609, 8.292], [-1.52, 2.86, 9.737], [-1.608, 8.489, 9.885], [-3.161, 11.137, 9.93], [-3.171, 9.341, 10.533], [-0.125, 0.183, 10.198], [-3.142, 5.412, 10.21], [-0.036, 5.689, 10.304], [1.676, 2.719, 10.317], [-4.843, 8.418, 10.334], [3.115, 3.997, 10.699], [-1.752, 12.287, 10.723], [1.783, 6.306, 10.702], [0.047, 9.172, 10.732], [-1.738, 6.717, 10.719], [-4.766, 11.937, 10.737], [-0.047, 3.71, 10.731], [2.361, 5.111, 12.352], [-2.188, 7.331, 12.486], [-4.484, 11.298, 12.518], [-1.922, 12.476, 12.557], [0.123, 8.934, 12.572], [-0.078, 3.7, 12.598], [-4.511, 8.631, 13.16], [-2.166, 9.986, 13.153], [-0.259, 1.118, 13.168], [-2.408, 4.849, 13.158], [2.222, 2.554, 13.169], [0.07, 6.275, 13.163], [-1.323, 2.987, 14.896], [-5.618, 10.474, 14.918], [-3.206, 11.88, 14.915], [-3.458, 6.739, 14.91], [-1.044, 8.123, 14.905], [1.141, 4.407, 14.908], [-0.917, 10.706, 15.235], [0.974, 1.838, 15.262], [-1.178, 5.56, 15.252], [1.253, 6.978, 15.298], [3.414, 3.238, 15.31], [-3.331, 9.317, 15.314], [-0.39, 4.217, 17.058], [-4.715, 11.71, 17.078], [-2.554, 7.961, 17.082], [2.037, 5.626, 17.086], [-2.279, 13.103, 17.084], [-0.128, 9.366, 17.06], [-0.271, 6.804, 17.47], [1.891, 3.068, 17.482], [-2.426, 10.55, 17.475], [-2.695, 5.407, 17.472], [-0.534, 1.669, 17.482], [-4.856, 9.144, 17.475], [0.806, 4.94, 19.338], [-3.505, 12.421, 19.345], [-1.351, 8.681, 19.332], [-1.615, 3.538, 19.338], [-5.931, 11.018, 19.346], [-3.787, 7.28, 19.334], [-1.484, 6.098, 19.725], [0.69, 2.348, 19.756], [-3.64, 9.847, 19.738], [0.944, 7.505, 19.711], [3.112, 3.764, 19.731], [-1.215, 11.247, 19.728], [-0.084, 3.685, 21.5], [-4.404, 11.193, 21.533], [-2.284, 7.436, 21.472], [2.332, 5.09, 21.488], [-1.978, 12.592, 21.492], [0.162, 8.824, 21.505], [0.039, 6.25, 21.924], [2.22, 2.532, 21.928], [-2.095, 10.012, 21.893], [-2.373, 4.842, 21.899], [-0.227, 1.122, 21.922], [-4.54, 8.6, 21.912]]}, "structure_relaxed_in_r2scan": {"lattice_angstrom": [[4.858, 2.805, 0.0], [-6.478, 11.219, 0.0], [-1.407, 5.654, 36.835]], "species": ["Ir", "Ir", "Ir", "Ir", "Ir", "Ir", "V", "V", "V", "V", "V", "V", "V", "V", "V", "V", "V", "O", "O", "V", "O", "O", "O", "O", "O", "O", "O", "Zn", "Zn", "Zn", "Zn", "O", "O", "O", "Zn", "O", "Zn", "Zn", "Zn", "O", "O", "O", "O", "Zn", "Zn", "Zn", "Zn", "Zn", "Zn", "Zn", "Zn", "O", "O", "O", "O", "O", "O", "O", "O", "Zn", "Zn", "Zn", "Zn", "Zn", "Zn", "Zn", "Zn", "O", "O", "O", "O", "O", "O", "O", "O", "Zn", "Zn", "Zn", "Zn", "Zn", "Zn", "Zn", "Zn", "O", "O", "O", "O", "O", "O", "O", "O", "Zn", "Zn", "Zn", "Zn", "Zn", "Zn", "Zn", "Zn", "O", "O", "O", "O", "O", "O", "O", "O", "Zn", "Zn", "Zn", "Zn", "Zn", "Zn", "Zn", "Zn", "O", "O", "O", "O", "O", "O", "O", "O", "Zn", "Zn", "Zn", "Zn", "Zn", "Zn", "Zn", "Zn", "O", "O", "O", "O", "O", "O", "O", "O", "Zn", "Zn", "Zn", "O", "Zn", "Zn", "Zn", "Zn", "Zn", "O", "O", "O", "O", "O", "O", "O", "V", "V", "V", "V", "V", "V", "Ir", "Ir", "Ir", "Ir", "Ir", "Ir", "Ir", "Ir", "Ir", "Ir", "Ir", "Ir", "V", "V", "V", "V", "V", "V", "V", "V", "V", "V", "V", "V", "Ir", "Ir", "Ir", "Ir", "Ir", "Ir", "Ir", "Ir", "Ir", "Ir", "Ir", "Ir", "V", "V", "V", "V", "V", "V", "V", "V", "V", "V", "V", "V", "Ir", "Ir", "Ir", "Ir", "Ir", "Ir"], "cartesian_positions_angstrom": [[0.36, 2.488, -13.116], [2.869, 3.786, -13.094], [-1.712, 6.238, -13.047], [0.613, 7.654, -13.077], [-1.532, 11.409, -13.078], [-3.974, 9.989, -13.049], [-6.265, 11.135, -12.916], [-1.949, 3.688, -12.746], [-4.062, 7.37, -12.638], [0.629, 5.031, -12.67], [-1.67, 8.867, -12.345], [-3.83, 12.521, -12.542], [-3.012, 5.733, -10.939], [2.969, 5.128, -10.904], [-0.094, 6.443, -10.883], [1.31, 2.969, -10.915], [-4.932, 8.878, -10.889], [-4.037, 7.329, -10.651], [-1.839, 9.18, -10.69], [-2.957, 11.017, -10.853], [-4.112, 12.622, -10.611], [1.014, 4.894, -10.634], [-0.282, 2.596, -9.921], [-1.567, 6.004, -9.856], [-1.615, 11.772, -9.897], [0.742, 7.608, -9.659], [-4.141, 10.114, -9.734], [-1.606, 6.499, -7.964], [-1.562, 12.138, -7.983], [-3.227, 9.347, -8.128], [1.548, 6.614, -8.057], [1.664, 2.752, -7.661], [-1.612, 8.411, -7.562], [3.137, 5.603, -7.545], [-4.77, 12.078, -8.264], [-1.598, 14.07, -7.632], [3.249, 3.766, -8.307], [0.049, 9.231, -8.228], [-0.05, 3.657, -8.207], [0.026, 5.488, -7.494], [-3.232, 5.64, -7.341], [-4.807, 8.293, -7.527], [-3.211, 11.225, -7.435], [0.019, 11.192, -5.543], [-3.238, 11.225, -5.476], [1.62, 8.412, -5.407], [-1.612, 8.418, -5.551], [3.23, 5.582, -5.556], [0.019, 5.551, -5.51], [0.004, 0.023, -5.593], [1.635, 2.784, -5.636], [-1.59, 12.176, -4.933], [1.607, 0.943, -4.919], [-0.019, 9.346, -4.883], [-3.229, 9.335, -4.911], [1.624, 6.514, -4.895], [-1.579, 6.549, -4.907], [3.232, 3.712, -4.938], [0.012, 3.679, -4.927], [-1.619, 12.154, -2.929], [1.619, 0.935, -2.929], [0.0, 9.35, -2.929], [-3.239, 9.35, -2.929], [1.619, 6.545, -2.929], [-1.619, 6.545, -2.929], [3.239, 3.74, -2.929], [0.0, 3.74, -2.929], [0.0, 11.219, -2.296], [-3.239, 11.219, -2.296], [1.619, 8.415, -2.296], [-1.619, 8.415, -2.296], [3.239, 5.61, -2.296], [0.0, 5.61, -2.296], [0.0, 0.0, -2.296], [1.619, 2.805, -2.296], [0.0, 11.219, -0.316], [-3.239, 11.219, -0.316], [1.619, 8.415, -0.316], [-1.619, 8.415, -0.316], [3.239, 5.61, -0.316], [0.0, 5.61, -0.316], [0.0, 0.0, -0.316], [1.619, 2.805, -0.316], [-1.619, 12.154, 0.316], [1.619, 0.935, 0.316], [0.0, 9.35, 0.316], [-3.239, 9.35, 0.316], [1.619, 6.545, 0.316], [-1.619, 6.545, 0.316], [3.239, 3.74, 0.316], [0.0, 3.74, 0.316], [-1.619, 12.154, 2.296], [1.619, 0.935, 2.296], [0.0, 9.35, 2.296], [-3.239, 9.35, 2.296], [1.619, 6.545, 2.296], [-1.619, 6.545, 2.296], [3.239, 3.74, 2.296], [0.0, 3.74, 2.296], [0.0, 11.219, 2.929], [-3.239, 11.219, 2.929], [1.619, 8.415, 2.929], [-1.619, 8.415, 2.929], [3.239, 5.61, 2.929], [0.0, 5.61, 2.929], [0.0, 0.0, 2.929], [1.619, 2.805, 2.929], [-0.0, 11.222, 4.91], [-3.243, 11.206, 4.94], [1.611, 8.417, 4.896], [-1.634, 8.418, 4.94], [3.238, 5.608, 4.928], [-0.012, 5.616, 4.887], [-0.002, -0.008, 4.898], [1.619, 2.79, 4.888], [-1.617, 12.162, 5.534], [1.599, 0.939, 5.536], [0.007, 9.351, 5.527], [-3.256, 9.341, 5.568], [1.601, 6.545, 5.514], [-1.626, 6.525, 5.532], [3.23, 3.723, 5.518], [0.019, 3.75, 5.51], [1.545, 6.544, 7.481], [3.199, 3.676, 7.486], [0.078, 3.782, 7.471], [-1.633, 6.482, 7.51], [0.034, 9.364, 7.51], [1.558, 0.954, 7.516], [-1.597, 12.179, 7.52], [-3.3, 9.316, 7.596], [-1.604, 2.814, 7.876], [-1.592, 8.374, 7.985], [-3.264, 11.263, 7.999], [4.816, 2.833, 8.213], [-3.238, 5.563, 8.205], [-0.076, 11.177, 8.228], [1.6, 2.795, 8.247], [-0.017, 5.598, 8.238], [-1.469, 2.9, 9.751], [-1.588, 8.486, 9.926], [-3.176, 11.201, 9.946], [-3.211, 9.356, 10.261], [-0.12, 0.161, 10.207], [-3.168, 5.43, 10.198], [-0.011, 5.665, 10.27], [1.659, 2.763, 10.281], [-4.848, 8.422, 10.325], [3.119, 4.009, 10.675], [-1.721, 12.274, 10.697], [1.786, 6.321, 10.673], [0.054, 9.206, 10.708], [-1.7, 6.668, 10.681], [-4.795, 12.025, 10.704], [-0.02, 3.732, 10.743], [2.376, 5.1, 12.297], [-2.055, 7.156, 12.502], [-4.553, 11.476, 12.548], [-1.842, 12.385, 12.595], [0.069, 9.065, 12.614], [-0.082, 3.714, 12.718], [-4.473, 8.65, 13.158], [-2.19, 9.965, 13.155], [-0.284, 1.139, 13.203], [-2.4, 4.81, 13.2], [2.222, 2.594, 13.207], [0.106, 6.251, 13.205], [-1.303, 2.987, 14.959], [-5.61, 10.468, 14.939], [-3.185, 11.872, 14.931], [-3.453, 6.731, 14.935], [-1.028, 8.129, 14.931], [1.137, 4.396, 14.974], [-0.888, 10.698, 15.281], [1.0, 1.81, 15.317], [-1.166, 5.562, 15.312], [1.276, 6.951, 15.392], [3.431, 3.221, 15.38], [-3.309, 9.298, 15.383], [-0.398, 4.236, 17.088], [-4.715, 11.724, 17.082], [-2.551, 7.964, 17.113], [2.034, 5.634, 17.136], [-2.273, 13.102, 17.113], [-0.134, 9.39, 17.063], [-0.273, 6.821, 17.479], [1.891, 3.074, 17.49], [-2.428, 10.559, 17.475], [-2.703, 5.421, 17.487], [-0.532, 1.675, 17.487], [-4.853, 9.156, 17.471], [0.805, 4.955, 19.378], [-3.51, 12.44, 19.362], [-1.359, 8.696, 19.354], [-1.616, 3.549, 19.374], [-5.933, 11.038, 19.361], [-3.792, 7.302, 19.365], [-1.486, 6.115, 19.733], [0.686, 2.363, 19.762], [-3.651, 9.878, 19.742], [0.927, 7.537, 19.7], [3.113, 3.776, 19.731], [-1.219, 11.268, 19.731], [-0.067, 3.676, 21.492], [-4.388, 11.195, 21.522], [-2.272, 7.432, 21.469], [2.366, 5.05, 21.496], [-1.968, 12.602, 21.48], [0.176, 8.831, 21.497], [0.073, 6.261, 21.892], [2.22, 2.536, 21.928], [-2.097, 10.021, 21.862], [-2.39, 4.818, 21.855], [-0.222, 1.138, 21.914], [-4.535, 8.601, 21.898]]}}], "notes_on_the_results": {"notes": ["in cells 1, 2 and 3 the two interfaces together hold much more O than the semiconductor's formula gives, as the search could add and remove atoms; a real contact with less O to draw on could have another barrier", "at electron barriers under 0.37 eV the Fermi level is inside r²SCAN's own conduction band, whose electrons may hold the barrier up", "a negative interface energy may mean that the two crystals gain by reacting, or may come from where a free chemical potential was put in its range. The barrier is that of the arrangements found, and another search could give a different one", "the search could add or remove atoms at the chemical potentials given, as if from a reservoir, and the interface energy includes what that gained; had the two crystals been their only source, with pure elements left over, the same cells would give 1.69 J/m², or less if those elements reacted in turn"]}, "run_times": ["structure search with the learned potential PET-MAD, 5 runs (111 to 215 atoms): 499 to 1,033 s each on 16 vCPUs (AMD EPYC).", "r²SCAN relaxation in our DFT code, 3 runs (111 to 215 atoms): 142 to 1,154 s each on 16 vCPUs (AMD EPYC).", "r²SCAN single point in our DFT code (192 atoms): 972 s on 16 vCPUs (AMD EPYC).", "r²SCAN single point in our DFT code (111 atoms): 142 s on 16 vCPUs (AMD EPYC).", "r²SCAN single point in our DFT code (215 atoms): 269 s on 60 vCPUs (AMD EPYC)."]}